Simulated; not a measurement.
{"property": "hyperfine couplings of a paramagnetic defect, as ESR and ENDOR would see them", "host": "α-quartz SiO₂", "formula": "SiO2", "defect": "C on a site of O next to Mg on a site of Si", "symbol": "C_O–Mg_Si", "charge": 0, "spin_S": "1", "method": "Every coupling is calculated by DFT, and not measured, in the plane-wave PAW program VASP 6.6.1 (a patched build), with the tensors as in Szász, Hornos, Marsman and Gali (Phys. Rev. B 88, 075202). Each is under its method's name: the screened hybrid HSE06; DD-PBE0, an unscreened hybrid with a share of 1/ε∞ = 0.417 of exact exchange (with ε∞ from r²SCAN in our DFT code); the meta-GGA r²SCAN; or the GGA PBEsol. With less exact exchange a trapped carrier tends to spread further. The cell has 144 sites, on r²SCAN's lattice from our DFT code, with the Γ point alone, a cutoff of 405 eV and the PAW files C, Mg_pv, O and Si_GW. The starting structure and the spin came from an earlier search over sites, shapes and spins, in r²SCAN and HSE06 in our DFT code. HSE06 relaxed it at that spin, aiming at forces under 0.05 eV/Å. Each method was then made self-consistent at that one structure and spin, from HSE06's orbitals. The contact term includes VASP's perturbative term for the core's polarisation at C and O, which VASP finds with a GGA's potential in every method. It leaves out the frozen core's polarisation at Mg and Si. The calculation is scalar-relativistic, with no spin–orbit coupling, and so has no g shift and no orbital term. It has no vibrations either. Nuclear spins, moments and abundances are from EasySpin's table, after Stone (IAEA INDC(NDS)-0658 and 0650).", "lab_check": "For nuclei other than transition-metal guests' own, the method passed its check against 73 measured couplings of 45 centres: HSE06's median error in a coupling's size was 7%, with 65 within 30%. DD-PBE0's was 7%, r²SCAN's 10% and PBEsol's 19%. HSE06's median error in 16 measured quadrupole couplings' sizes was 8%, and 58 of 71 centres had the point group of their source's model. Signs weren't checked, and many of the measured values were read from abstracts or from others' tables. Another 8 measured centres have no finished calculation.", "known_error": "In tests in HSE06 on a few centres, the largest coupling of the atom with the most spin changed by up to 7% in a cell twice as large (5 centres, in SiC, AlN, Si₃N₄ and HfO₂), by up to 3% with a higher cutoff and finer grids (9 centres), and by under 1% when relaxed further (10). In the first two of those tests, weaker couplings changed by up to 11% and 6%. All of those were at the Γ point. For five more centres in smaller cells of InGaZnO₄, In₂O₃ and ZnO, three of them at a mean-value point, the higher cutoff and finer grids changed none by over 4%. In narrower gaps the spin reaches further, and the errors are larger: for Se⁺ in Si, in PBEsol, 512 sites on a mesh changed the nearest Si's coupling by about 20%, and a weaker one by over a factor of two. Each PAW file was tested on a few small radicals or free ions, against all-electron X2C in PySCF in the same functional, with the coupling's operator by our own code. Each isotope below has VASP's error in a for the worst test with s-like spin, and for the worst with pure p or d spin, whose a comes from polarisation alone, where there was such a test. Those errors are percentages of the all-electron HSE06 value, and a positive one lies on the side away from zero. With p or d spin, much of r²SCAN's and PBEsol's difference from HSE06 in a is this error in the core's treatment, so b and the atoms' spins compare the functionals more fairly. The field gradients weren't tested in that way. Quadrupole couplings of B, Zn, Ga, Ge and In may be somewhat off. Searching 61 defects again, with three times the random moves, found a lower state at 7 of their 183 stable charges (4%).", "definitions": "Couplings are for H = S·A·I, with the state's whole spin S, and include the sign of the isotope's magnetic moment. The isotropic part a is the contact term. The axial part b is half of the dipolar principal value of largest size, so an axial tensor has a + 2b along its axis and a − b across it. At g = 2, 28.0 MHz splits a line by 1 mT. Vzz is the electric field gradient's principal value of largest size, and η is |Vxx − Vyy|/|Vzz|. In the methods other than HSE06, b and Vzz are from the principal values whose axes lie nearest to HSE06's. An atom's spin is the net spin, in electrons, of all the space that is nearer to it than to any other atom, so a vacancy's is shared among its neighbours. The parts by angular momentum are those within its PAW sphere, which misses much of a diffuse orbital and can take in some of a neighbour's. Places are in Å from the defect's middle. They and the axes are in the Cartesian frame of the primitive cell below. A small v is a vacancy.", "notes": ["Another state, with S = 0, was relaxed too, and in HSE06 lies 0.08 eV above this one, which is too close to tell which is the ground state."], "structure_in_HSE06": {"in_words": "One C lies 0.49 Å from a 2-fold site of O, with 1 O at 1.35 Å and 1 Si at 1.84 Å. One Mg lies between the sites, with 4 O at 1.84 to 2.21 Å. A 4-fold site of Si is empty, 1.53 Å from the C and 1.36 Å from the Mg. Those two atoms are 2.84 Å apart.", "atoms_as_element_x_y_z_spin": ["C 0.80 -0.28 1.18 1.57", "Mg -0.87 0.35 -1.03 0.01", "O -0.33 0.45 1.03 0.18", "O 0.86 0.66 -1.59 0.02", "O -1.21 -1.45 -0.83 0.01", "Si 1.42 -1.94 1.64 0.09", "O -1.80 1.74 -2.48 0.00", "O -1.32 2.83 0.55 0.00", "O -2.90 5.03 0.86 0.00"]}, "spin_on_all_atoms_by_element": {"HSE06": {"C": 1.57, "Mg": 0.01, "O": 0.31, "Si": 0.11}, "DD-PBE0": {"C": 1.6, "Mg": 0.01, "O": 0.29, "Si": 0.1}, "r²SCAN": {"C": 1.57, "Mg": 0.01, "O": 0.32, "Si": 0.1}, "PBEsol": {"C": 1.5, "Mg": 0.01, "O": 0.36, "Si": 0.13}}, "isotopes": {"¹³C": {"I": "1/2", "γ/2π_MHz/T": 10.708, "natural_abundance_percent": 1.07, "tests_on_radicals": {"with s-like spin": {"all_electron_a_in_HSE06_MHz": 288, "VASP's_error_percent": {"HSE06": 1, "r²SCAN": 9, "PBEsol": 5}}, "with pure p spin": {"all_electron_a_in_HSE06_MHz": 83.2, "VASP's_error_percent": {"HSE06": 5, "r²SCAN": 40, "PBEsol": 19}}, "VASP's_error_in_b_in_HSE06_percent": 3}}, "²⁵Mg": {"I": "5/2", "γ/2π_MHz/T": -2.608, "Q_barn": 0.199, "natural_abundance_percent": 10.0, "tests_on_radicals": {"with s-like spin": {"all_electron_a_in_HSE06_MHz": -177, "VASP's_error_percent": {"HSE06": 0, "r²SCAN": -6, "PBEsol": 0}}, "VASP's_error_in_b_in_HSE06_percent": 1}}, "²⁹Si": {"I": "1/2", "γ/2π_MHz/T": -8.465, "natural_abundance_percent": 4.6832, "tests_on_radicals": {"with s-like spin": {"all_electron_a_in_HSE06_MHz": -416, "VASP's_error_percent": {"HSE06": 1, "r²SCAN": -5, "PBEsol": 2}}, "with pure p spin": {"all_electron_a_in_HSE06_MHz": -145, "VASP's_error_percent": {"HSE06": 3, "r²SCAN": -15, "PBEsol": 8}}, "VASP's_error_in_b_in_HSE06_percent": -1}}, "¹⁷O": {"I": "5/2", "γ/2π_MHz/T": -5.774, "Q_barn": -0.0256, "natural_abundance_percent": 0.038, "tests_on_radicals": {"with s-like spin": {"all_electron_a_in_HSE06_MHz": -275, "VASP's_error_percent": {"HSE06": 3, "r²SCAN": 15, "PBEsol": 6}}, "with pure p spin": {"all_electron_a_in_HSE06_MHz": -58.8, "VASP's_error_percent": {"HSE06": 5, "r²SCAN": 69, "PBEsol": 19}}, "VASP's_error_in_b_in_HSE06_percent": 2}}}, "about_the_shells": "No symmetry was imposed on the runs. The approximate point group has those of the crystal's operations that keep the nearby atoms within 0.07 Å (0.2 Å in a flexible network, if its bonds match), and the main spins and their couplings within 15%, in HSE06 or on a mesh if one was run. Spins and tensors are averaged over it, since the supercell and its k-point often have less symmetry than the defect. Where they split like nuclei by more than that, the group found is too low. A shell is the nuclei of one element that lie about as far from the defect's middle and whose principal values match within about 5% of the largest, by symmetry or by chance. Its values are their mean, and its place, neighbours and axis are those of one of them. Only the defect's own atoms, those with the most spin and the most strongly coupled are given, and none that lies nearly as close to the defect's image in the next cell. The values are for one frozen structure, whose spin can be gathered on fewer atoms than ESR finds. A real centre that hops or tunnels between like distortions shows their average, and one on another of the host's sites may differ.", "approximate_point_group": "C1", "shells": [{"nucleus": "¹³C", "count": 1, "role": "the defect's own and the one with the most spin in HSE06", "place_Å": "0.80 -0.28 1.18", "neighbours": "1 O at 1.35 Å and 1 Si at 1.84 Å", "spin_on_each_atom": {"HSE06": 1.566, "DD-PBE0": 1.597, "r²SCAN": 1.567, "PBEsol": 1.497}, "spin_in_its_sphere_in_HSE06": {"s": 0.08, "p": 0.785}, "isotropic_a_MHz": {"HSE06": 191, "DD-PBE0": 209, "r²SCAN": 253, "PBEsol": 159}, "core's_part_of_a_in_HSE06_MHz": -83.4, "axial_b_MHz": {"HSE06": -39.1, "DD-PBE0": -39.6, "r²SCAN": -40.1, "PBEsol": -36.6}, "principal_values_in_HSE06_MHz": [237, 222, 112], "axis_of_b_in_HSE06": "0.70 -0.70 0.14"}, {"nucleus": "²⁵Mg", "count": 1, "role": "the defect's own", "place_Å": "-0.87 0.35 -1.03", "from_the_nearest_atom_with_the_most_spin_Å": 2.84, "neighbours": "4 O at 1.84 to 2.21 Å", "spin_on_each_atom": {"HSE06": 0.008, "DD-PBE0": 0.007, "r²SCAN": 0.008, "PBEsol": 0.01}, "spin_in_its_sphere_in_HSE06": {"s": 0.001, "p": 0.001, "d": 0.001}, "isotropic_a_MHz": {"HSE06": -1.39, "DD-PBE0": -1.19, "r²SCAN": -1.48, "PBEsol": -1.85}, "axial_b_MHz": {"HSE06": -0.21, "DD-PBE0": -0.2, "r²SCAN": -0.22, "PBEsol": -0.23}, "principal_values_in_HSE06_MHz": [-1.81, -1.25, -1.1], "axis_of_b_in_HSE06": "0.34 0.04 0.94", "quadrupole_coupling_eQVzz/h_MHz": {"HSE06": -22.2, "DD-PBE0": -22.2, "r²SCAN": -22.2, "PBEsol": -21.3}, "η_in_HSE06": 0.35}, {"nucleus": "²⁹Si", "count": 1, "place_Å": "-0.78 1.91 1.76", "from_the_nearest_atom_with_the_most_spin_Å": 2.75, "neighbours": "4 O at 1.59 to 1.69 Å", "spin_on_each_atom": {"HSE06": 0.018, "DD-PBE0": 0.017, "r²SCAN": 0.019, "PBEsol": 0.022}, "spin_in_its_sphere_in_HSE06": {"s": 0.005, "p": 0.009, "d": 0.005}, "isotropic_a_MHz": {"HSE06": -24.5, "DD-PBE0": -22.4, "r²SCAN": -25.7, "PBEsol": -28.1}, "axial_b_MHz": {"HSE06": -1.86, "DD-PBE0": -1.8, "r²SCAN": -1.86, "PBEsol": -1.95}, "principal_values_in_HSE06_MHz": [-28.2, -23.2, -22.1], "axis_of_b_in_HSE06": "-0.48 0.84 0.25"}, {"nucleus": "²⁹Si", "count": 1, "place_Å": "1.42 -1.94 1.64", "from_the_nearest_atom_with_the_most_spin_Å": 1.84, "neighbours": "3 O at 1.62 Å and 1 C at 1.84 Å", "spin_on_each_atom": {"HSE06": 0.089, "DD-PBE0": 0.084, "r²SCAN": 0.079, "PBEsol": 0.1}, "spin_in_its_sphere_in_HSE06": {"s": 0.004, "p": 0.014, "d": 0.022}, "isotropic_a_MHz": {"HSE06": -19.0, "DD-PBE0": -13.4, "r²SCAN": -12.0, "PBEsol": -27.9}, "axial_b_MHz": {"HSE06": -3.49, "DD-PBE0": -3.48, "r²SCAN": -3.38, "PBEsol": -3.4}, "principal_values_in_HSE06_MHz": [-25.9, -18.9, -12.0]}, {"nucleus": "¹⁷O", "count": 1, "place_Å": "-0.33 0.45 1.03", "from_the_nearest_atom_with_the_most_spin_Å": 1.35, "neighbours": "1 C at 1.35 Å, 1 Si at 1.69 Å and 1 Mg at 2.13 Å", "spin_on_each_atom": {"HSE06": 0.176, "DD-PBE0": 0.167, "r²SCAN": 0.177, "PBEsol": 0.193}, "spin_in_its_sphere_in_HSE06": {"s": 0.002, "p": 0.117}, "isotropic_a_MHz": {"HSE06": -8.0, "DD-PBE0": -10.4, "r²SCAN": -17.9, "PBEsol": -0.97}, "core's_part_of_a_in_HSE06_MHz": 11.7, "axial_b_MHz": {"HSE06": 8.16, "DD-PBE0": 8.08, "r²SCAN": 8.32, "PBEsol": 8.32}, "principal_values_in_HSE06_MHz": [-21.5, -10.9, 8.33], "axis_of_b_in_HSE06": "-0.56 0.83 -0.03", "quadrupole_coupling_eQVzz/h_MHz": {"HSE06": -8.63, "DD-PBE0": -8.86, "r²SCAN": -8.54, "PBEsol": -8.07}, "η_in_HSE06": 0.44}, {"nucleus": "¹⁷O", "count": 1, "place_Å": "0.48 -2.60 2.79", "from_the_nearest_atom_with_the_most_spin_Å": 2.84, "neighbours": "2 Si at 1.61 to 1.62 Å", "spin_on_each_atom": {"HSE06": 0.039, "DD-PBE0": 0.036, "r²SCAN": 0.042, "PBEsol": 0.046}, "spin_in_its_sphere_in_HSE06": {"s": 0.002, "p": 0.029}, "isotropic_a_MHz": {"HSE06": -6.71, "DD-PBE0": -7.0, "r²SCAN": -7.68, "PBEsol": -6.33}, "core's_part_of_a_in_HSE06_MHz": 2.59, "axial_b_MHz": {"HSE06": -3.0, "DD-PBE0": -2.87, "r²SCAN": -3.27, "PBEsol": -3.23}, "principal_values_in_HSE06_MHz": [-12.7, -4.23, -3.2], "axis_of_b_in_HSE06": "-0.04 0.87 -0.49", "quadrupole_coupling_eQVzz/h_MHz": {"HSE06": -5.02, "DD-PBE0": -5.13, "r²SCAN": -4.76, "PBEsol": -4.74}, "η_in_HSE06": 0.33}, {"nucleus": "¹⁷O", "count": 1, "place_Å": "1.61 -3.04 0.47", "from_the_nearest_atom_with_the_most_spin_Å": 2.97, "neighbours": "2 Si at 1.62 Å", "spin_on_each_atom": {"HSE06": 0.015, "DD-PBE0": 0.014, "r²SCAN": 0.016, "PBEsol": 0.018}, "spin_in_its_sphere_in_HSE06": {"s": 0.002, "p": 0.009}, "isotropic_a_MHz": {"HSE06": -8.38, "DD-PBE0": -7.9, "r²SCAN": -8.77, "PBEsol": -9.19}, "core's_part_of_a_in_HSE06_MHz": 0.59, "axial_b_MHz": {"HSE06": -1.01, "DD-PBE0": -0.97, "r²SCAN": -1.07, "PBEsol": -1.09}, "principal_values_in_HSE06_MHz": [-10.4, -7.55, -7.19], "axis_of_b_in_HSE06": "-0.42 0.90 -0.09", "quadrupole_coupling_eQVzz/h_MHz": {"HSE06": -5.98, "DD-PBE0": -6.08, "r²SCAN": -5.72, "PBEsol": -5.66}, "η_in_HSE06": 0.12}, {"nucleus": "¹⁷O", "count": 1, "place_Å": "1.02 0.55 4.15", "from_the_nearest_atom_with_the_most_spin_Å": 3.09, "neighbours": "2 Si at 1.61 to 1.62 Å", "spin_on_each_atom": {"HSE06": 0.017, "DD-PBE0": 0.016, "r²SCAN": 0.018, "PBEsol": 0.019}, "spin_in_its_sphere_in_HSE06": {"s": 0.001, "p": 0.007}, "isotropic_a_MHz": {"HSE06": -5.25, "DD-PBE0": -5.12, "r²SCAN": -6.09, "PBEsol": -5.68}, "core's_part_of_a_in_HSE06_MHz": 0.54, "axial_b_MHz": {"HSE06": -1.04, "DD-PBE0": -1.0, "r²SCAN": -1.15, "PBEsol": -1.1}, "principal_values_in_HSE06_MHz": [-7.32, -4.23, -4.2], "axis_of_b_in_HSE06": "0.03 0.36 0.93", "quadrupole_coupling_eQVzz/h_MHz": {"HSE06": -5.48, "DD-PBE0": -5.57, "r²SCAN": -5.25, "PBEsol": -5.19}, "η_in_HSE06": 0.15}], "zero_field_splitting": {"about": "It's for H = D(Sz² − S(S+1)/3) + E(Sx² − Sy²), and has only the electrons' magnetic dipole interaction, in one spin-polarised determinant. That leaves out spin–orbit coupling, which matters beside heavier atoms, or where two spins share one atom or a diatomic. It isn't corrected for spin contamination, which can change it by tens of per cent. A D or an E under about 150 MHz can be wholly the supercell's, and where E is near D/3, D's sign means little. Unless symmetry makes it zero, a small E beside a large D is rough, and is given only as a bound. It missed its check against 8 measured centres in diamond, SiC and h-BN: HSE06's median error in D's size was 42%, with 6 too large, and PBEsol's was 23%.", "D_MHz": {"HSE06": 24438, "DD-PBE0": 25657, "r²SCAN": 26044, "PBEsol": 21363}, "axis_in_HSE06": "0.72 -0.68 0.13"}, "agreement_between_methods": {"about": "Each is against HSE06. The overlap is 1 − Σ|s − s′|/Σ(|s| + |s′|) over all atoms, and is 1 where their spins are the same. The counts and the mean are over the shells above that have a principal value of 5 MHz or more in HSE06, and the mean is of the changes' sizes, in the principal value whose axis lies nearest to that of HSE06's largest.", "DD-PBE0": {"overlap_of_the_atoms'_spins": 0.98, "shells_with_the_same_sign_of_a": "7 of 7", "same_strongest_shell": true, "mean_change_in_the_largest_principal_value_percent": 8}, "r²SCAN": {"overlap_of_the_atoms'_spins": 0.99, "shells_with_the_same_sign_of_a": "7 of 7", "same_strongest_shell": true, "mean_change_in_the_largest_principal_value_percent": 20}, "PBEsol": {"overlap_of_the_atoms'_spins": 0.97, "shells_with_the_same_sign_of_a": "7 of 7", "same_strongest_shell": true, "mean_change_in_the_largest_principal_value_percent": 16}}, "host_crystal": {"space_group": "P3_221", "primitive_cell_Å": ["4.9192 0.0000 0.0000", "-2.4596 4.2602 0.0000", "0.0000 0.0000 5.4160"], "supercell_matrix": [[-2, 1, 0], [-2, -3, 0], [2, 1, 2]], "nearest_image_Å": 13}, "run_times": ["a rough start in PBEsol or PBEsol+U, an HSE06 relaxation, and the couplings in HSE06 and then in the three other methods, in VASP (144 atoms): 4,042 s on 16 vCPUs (Intel Xeon).", "a rough start in PBEsol or PBEsol+U and an HSE06 relaxation of the other state, in VASP (144 atoms): 3,830 s on 16 vCPUs (AMD EPYC)."]}